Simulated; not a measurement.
{"material": "amorphous C₅₁H₄₉ at 1.513 g/cm³", "nominal_atomic_percent": {"C": 51.0, "H": 49.0}, "how_its_cells_were_made": "Learned potentials (NEPs) cooled 6 melts of about 151 atoms (starting temperature 3700 to 4000 K) at 8.1 to 35 K/ps, at the stated density. Of several coolings of each, the amorphous one of lowest energy was annealed by the learned potential PET-MAD. The amorphous ones were 6 from NEP89. VASP, in r²SCAN+rVV10 without spin, then relaxed each glass's atoms at 0 K. Springs hindered gas molecules from forming while it was hot. The density is an input. So fast a quench leaves far more dangling bonds than a real film has, and the composition may really crystallise or unmix.", "remarks": ["Some of these results are doubtful; see the notes after them."], "cell": "Number 4 of 6. One cell's values scatter about the glass's.", "atoms_in_the_cell": {"C": 77, "H": 74}, "structure": {"method": "A learned potential's quench, last relaxed in r²SCAN+rVV10 by our DFT code.", "cubic_cell_side_angstrom": 10.313, "positions_angstrom": {"C": [[2.51, 9.51, 4.73], [5.29, 1.36, 9.42], [4.78, 6.54, 3.92], [0.88, 5.98, 8.4], [8.43, 7.23, 7.5], [0.18, 7.23, 9.05], [4.43, 5.68, 7.13], [8.92, 1.86, 3.24], [10.06, 3.94, 2.79], [4.8, 5.82, 10.18], [10.1, 9.81, 10.19], [0.81, 5.4, 4.58], [3.7, 5.07, 8.07], [7.03, 9.93, 0.95], [6.77, 7.52, 1.08], [2.14, 0.23, 1.48], [1.62, 5.94, 3.62], [7.04, 8.73, 1.66], [10.12, 4.31, 4.25], [5.74, 3.78, 2.94], [5.77, 0.31, 8.44], [9.37, 0.69, 5.34], [0.37, 9.67, 8.82], [1.01, 5.83, 5.94], [2.36, 7.2, 3.77], [6.68, 3.3, 9.21], [9.1, 9.71, 4.59], [8.97, 7.2, 8.93], [3.93, 9.58, 9.44], [9.6, 1.83, 4.43], [7.27, 8.18, 7.4], [7.17, 7.51, 3.81], [3.58, 3.73, 10.13], [7.04, 0.35, 7.83], [2.61, 2.88, 9.57], [0.62, 8.46, 8.32], [4.88, 9.62, 8.3], [8.3, 4.22, 0.4], [2.7, 1.49, 9.82], [6.0, 7.72, 7.33], [0.35, 5.55, 7.07], [8.05, 0.76, 2.84], [3.26, 1.03, 0.94], [0.43, 8.78, 0.85], [0.54, 7.37, 0.23], [1.87, 8.23, 4.51], [0.89, 4.79, 9.35], [9.04, 2.98, 2.37], [3.75, 2.16, 1.78], [3.79, 1.92, 5.3], [0.81, 4.21, 2.01], [4.01, 0.68, 10.03], [8.23, 3.07, 1.21], [6.44, 2.21, 10.02], [7.35, 0.81, 1.56], [4.85, 8.65, 7.16], [7.7, 9.55, 7.42], [5.08, 4.24, 1.68], [7.62, 4.27, 9.53], [7.07, 8.87, 3.15], [3.69, 7.31, 3.12], [4.01, 4.92, 9.48], [6.09, 6.66, 3.21], [1.89, 5.14, 2.39], [5.79, 6.23, 7.3], [5.33, 5.52, 1.13], [0.08, 2.98, 4.96], [2.26, 10.24, 5.83], [6.15, 6.49, 1.84], [8.05, 9.92, 3.55], [5.1, 1.18, 5.06], [2.88, 1.2, 6.28], [1.83, 9.28, 1.14], [1.37, 3.4, 8.87], [7.31, 2.02, 0.81], [4.2, 3.38, 1.04], [7.17, 3.66, 5.85]], "H": [[1.9, 6.33, 8.24], [9.21, 7.58, 6.83], [10.25, 0.51, 0.26], [3.66, 6.9, 2.11], [6.82, 9.9, 10.2], [2.94, 2.45, 2.46], [10.12, 8.75, 1.76], [6.15, 3.52, 6.18], [4.0, 2.92, 5.69], [1.48, 5.07, 10.21], [6.56, 4.43, 3.21], [7.82, 3.74, 6.73], [4.84, 2.12, 8.77], [9.75, 4.95, 7.07], [3.25, 2.06, 4.36], [7.05, 7.59, 4.89], [3.23, 9.84, 4.0], [2.92, 9.3, 9.15], [2.07, 1.87, 6.59], [6.07, 9.29, 3.4], [4.55, 1.78, 2.41], [10.02, 9.41, 4.07], [1.06, 8.32, 7.34], [8.59, 6.37, 9.51], [6.37, 5.87, 6.45], [8.16, 7.08, 3.6], [6.14, 2.78, 2.79], [8.84, 8.9, 5.27], [2.83, 4.57, 7.7], [10.26, 6.66, 0.81], [9.02, 9.68, 10.16], [8.6, 8.08, 9.45], [4.02, 5.65, 6.12], [0.88, 3.71, 1.06], [10.2, 3.06, 6.04], [4.87, 7.02, 4.9], [4.43, 5.52, 4.09], [3.91, 8.11, 7.15], [4.93, 9.19, 6.21], [8.75, 9.67, 7.2], [9.14, 4.67, 4.58], [10.18, 4.65, 9.7], [5.75, 1.71, 4.37], [7.76, 5.09, 8.84], [0.92, 8.08, 5.02], [1.35, 0.87, 1.89], [5.66, 1.06, 5.99], [8.5, 0.95, 5.95], [3.43, 0.99, 7.21], [1.54, 9.83, 6.53], [7.6, 1.29, 7.87], [4.28, 8.84, 10.17], [0.57, 2.66, 9.07], [7.49, 2.81, 5.24], [7.24, 4.56, 5.25], [5.02, 6.78, 9.73], [2.62, 8.63, 0.8], [1.88, 0.88, 9.49], [1.58, 7.05, 0.33], [1.91, 6.42, 6.08], [0.58, 0.24, 8.24], [4.01, 8.35, 3.02], [6.09, 3.44, 8.32], [5.05, 3.73, 3.78], [2.14, 5.78, 1.54], [2.83, 4.59, 2.57], [8.9, 5.05, 0.75], [6.73, 7.47, 10.31], [8.16, 6.24, 7.15], [6.22, 5.78, 8.18], [1.47, 3.39, 7.78], [4.94, 0.19, 4.65], [10.21, 0.57, 6.03], [1.15, 2.76, 4.87]]}}, "density": {"method": "It's an input.", "g_per_cm3": 1.51}, "pressure": {"method": "The static pressure at that density, in r²SCAN+rVV10 by our DFT code.", "known_error": "It was within 1.5 GPa of VASP's in 19 films. It depends on the quench, and isn't a prediction of a deposited film's stress.", "gpa": 3.7}, "thermal_conductivity": {"method": "Calculated by the harmonic theory of Allen and Feldman, in r²SCAN+rVV10 without spin, by our plane-wave PAW DFT code. That relaxed the cell's atoms again at its volume, to 0.003 eV/Å, and found its force constants by perturbation theory, at 500 eV and the k-point (¼, ¼, ¼). They were interpolated to 4×4×4 wavevectors. The long-ranged forces of the Born charges are left out in this cell, where the filled and empty levels at that k-point, which may be a defect's, lie within 0.5 eV, and the levels there are smeared by 0.05 eV. A mode's diffusivity sums its couplings to the others by the heat flux, and we gave that sum's delta function a Gaussian's standard deviation of 2.5 meV, which is four spacings of the lower half of the modes. The modes have Bose–Einstein statistics, and the structure is frozen at every temperature. Anharmonicity, the long free paths of sound waves, any electrons' heat and a film's interfaces are left out.", "known_error": "It failed its check, and can read far too low. For 17 films of silicon nitride, silicon and carbon at room temperature, it gave a median 0.7 of the measured value, and 0.4 to 1.0 for eight in ten. It told them apart no better than one constant does. Hydrogenated silicon came out at a third of the measured value, and a bulk diamond-like carbon at under a tenth. Three carbon films read 0.8 to 1.5 at room temperature, and 0.4 to 0.9 at 100 K.", "at_300_k_w_per_m_k": 0.732, "along_x_y_and_z_at_300_k_w_per_m_k": [0.668, 1.05, 0.481], "by_temperature_w_per_m_k": {"100 K": 0.356, "150 K": 0.49, "200 K": 0.59, "250 K": 0.669, "300 K": 0.732, "400 K": 0.827, "500 K": 0.894, "600 K": 0.942}}, "notes_on_the_results": {"remarks": ["The cells together hold free molecules, which a real film might lose: 2 C2H6, 5 CH4."]}, "run_times": ["r²SCAN+rVV10 relaxation, perturbation theory and Allen–Feldman sums in our DFT code (151 atoms): 736 s on 16 vCPUs (AMD EPYC)."]}